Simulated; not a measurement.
{"formula": "Ba3Sr5MnTi7O24", "space_group": "Cm", "property": "band gap and magnetic moments under pressure", "method": {"name": "r²SCAN+U (U = 1.7 eV on Mn and 1.4 eV on Ti), from cells of slightly less and more volume with the shape and atoms relaxed, at 0 K", "program": "dft", "known_error": "In our tests of r²SCAN on nine mostly stiff crystals without moments, the gap's dE/d ln V was on average 1.0 eV from the measured one and its dE/dP 7 meV per GPa, though a soft crystal's error per GPa can be many times that, and those tests say nothing of a magnet's slopes."}, "notes": ["The remaining notes are on the crystal's structure and ground state.", "In our tests on oxides, the gap in r²SCAN with a U missed measured ones by 0.5 eV on average, and was about as often too wide as too narrow.", "r²SCAN+U can choose the wrong magnetic order, or give one to a crystal that really has none."], "caution": "Some of these results are doubtful; see the notes after them.", "structure": {"cell": {"a": 11.121, "b": 11.115, "c": 7.882, "beta": 89.94}, "sites": [["Ba", "2a", 0, 0, 0], ["Ba", "4b", 0.2473, 0.2482, -0.0009], ["Sr", "2a", -0.002, 0, 0.494], ["Sr", "2a", 0.4966, 0, 0.4961], ["Sr", "2a", 0.4945, 0, -0.0036], ["Sr", "4b", 0.2463, 0.2493, 0.4949], ["Mn", "2a", 0.2479, 0, 0.25], ["Ti", "2a", 0.2472, 0, 0.7369], ["Ti", "2a", 0.7447, 0, 0.2476], ["Ti", "2a", 0.7446, 0, 0.7409], ["Ti", "4b", 0.4951, 0.2476, 0.2487], ["Ti", "4b", 0.4957, 0.2492, 0.7409], ["O", "2a", 0.2513, 0, 0.4978], ["O", "2a", 0.253, 0, 0.0093], ["O", "2a", 0.7459, 0, 1.0043], ["O", "2a", 0.7492, 0, 0.5019], ["O", "4b", 0.1232, 0.3761, 0.2581], ["O", "4b", 0.1234, 0.3764, 0.7464], ["O", "4b", 0.1257, 0.125, 0.7431], ["O", "4b", 0.1275, 0.1226, 0.2593], ["O", "4b", 0.3745, 0.3738, 0.2587], ["O", "4b", 0.3748, 0.3739, 0.7448], ["O", "4b", 0.3744, 0.122, 0.2568], ["O", "4b", 0.376, 0.123, 0.7463], ["O", "4b", 0.4991, 0.2461, 1.0038], ["O", "4b", 0.4997, 0.2484, 0.5011]], "relaxed_in": "r²SCAN+U (U = 1.7 eV on Mn and 1.4 eV on Ti)", "starting_structure": "a calculated one from the Materials Project"}, "values": {"gap_slope_with_pressure_meV_per_GPa": null, "gap_slope_with_log_volume_eV": null, "least_direct_gap_slope_with_log_volume_eV": null, "log_moment_slope_with_log_volume": 0.33, "hydrostatic_bulk_modulus_GPa": 148}, "ground_state": {"method": "r²SCAN+U", "program": "dft", "energy_above_hull_meV_per_atom": 14, "band_gap_eV": 2.07, "magnetic_order": "antiferromagnetic"}, "notes_on_the_results": {"notes": ["With 2% less and more volume (steps of 0.02 in ln V), and the shape and atoms relaxed, in the same magnetic order, the pressure changes by +3.38 and −2.54 GPa, which is a bulk modulus of 148 GPa. Each 1% of volume changes a by 0.29%, b by 0.27% and c by 0.44%, and the angles too.", "The r²SCAN+U gap changes by +74 meV when squeezed and by +1 meV when stretched. Those make no single slope, as the bottom of the conduction bands moves to another k-point when stretched. The squeezed side alone gives a dE/d ln V of −3.68 eV and the stretched side 0.07, and neither counts as a result.", "The least direct gap is given no slope, since the cell folds the bands of a smaller one.", "The integral of the spin density's size, which is 0.09 μB per atom, changes by −0.77% when squeezed and by +0.57% when stretched, so d ln m/d ln V is 0.33."]}, "run_times": {"this_property": ["r²SCAN+U relaxation in a fixed cell, 9 runs (80 atoms, 48 k-points, spin-polarised): from 4.8 min (4 steps) to 29 min (12 steps) on 16 vCPUs, summing to 2.0 h.", "r²SCAN+U single point with band energies, 3 runs (80 atoms, 48 k-points, spin-polarised): from 11 min (bands at 31 k-points) to 12 min (bands at 44 k-points) on 16 vCPUs (Intel Xeon), summing to 34 min.", "Together these used 41 vCPU-hours."]}}